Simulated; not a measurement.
{"formula": "ScPt", "space_group": "Cmcm", "property": "orbital make-up of the electronic states", "method": {"name": "r²SCAN, with Löwdin's projections of the states", "program": "our DFT code", "known_error": "In our tests on 61 crystals, our DFT code and VASP agreed within 0.05 eV on a centre and 1 point on a share nine times in ten, but another choice of orbitals often changes a share by 10 to 60% of itself, and typically moves a centre by 0.1 eV, or by 0.3 for an early metal's d and 0.7 for a metal's p."}, "notes": ["Our DFT code projects the states on free atoms' orbitals, made orthogonal by Löwdin's method, and our own script averages over energy, so counts and shares are approximate.", "A shell's centre is the mean energy of the middle 80% of its filled states, over all its element's atoms, and its marks are the means around their 10% and 90% points. Its count includes its share of the bonds, so a formally empty shell has one too.", "Energies are from the Fermi level, and states are counted down to −12 eV, or −17 for Sc 3d. A shell may have gaps between its marks, so its centre is a mean and needn't be a level. Weight in a distant band can pull a mark far out, and the centre too.", "Densities of states are of both spins, and are converged to about 5%, except beside narrow peaks and in dips. Those at the Fermi level are averaged over about 0.1 eV, so beside a steep edge they take in its tail.", "The rest of the states lies in shells that aren't named, such as most elements' outer s, or in no orbital, as between the atoms. Most metals' empty p shells aren't projected on, so their neighbours' counts and shares take in part of that weight.", "The d shell of Sc is wide enough to take in part of the neighbours' states, so its weight in the filled states and at the Fermi level can be too high.", "These states are calculated without spin–orbit coupling, which would split Pt 5d."], "structure": {"cell": {"a": 3.398, "b": 19.407, "c": 4.394}, "sites": [["Sc", "4c", 0, 0.0596, 0.25], ["Sc", "4c", 0, 0.8072, 0.25], ["Pt", "4c", 0, 0.4418, 0.25], ["Pt", "4c", 0, 0.6675, 0.25]], "relaxed_in": "r²SCAN", "starting_structure": "a calculated one from the Open Quantum Materials Database"}, "values": {"filled_shells": {"Sc 3d": {"electrons_per_atom": 1.8, "centre_eV": -2.75, "lower_mark_eV": -5.1, "upper_mark_eV": -0.3}, "Pt 5d": {"electrons_per_atom": 9.0, "centre_eV": -3.7, "lower_mark_eV": -4.9, "upper_mark_eV": -2.3}}, "states_at_the_fermi_level_per_eV_per_atom": 0.53, "mean_states_per_eV_per_atom_in_ranges_from_the_fermi_level": {"−1.5 to 0 eV": 0.43, "−0.3 to 0 eV": 0.56, "0 to 0.3 eV": 0.41, "0 to 1.5 eV": 0.68}, "shares_at_the_fermi_level_percent": {"Sc 3d": 54, "Pt 5d": 10, "the rest": 35}, "states_at_the_fermi_level_per_eV_per_atom_of_its_element": {"Sc 3d": 0.58, "Pt 5d": 0.11}}, "ground_state": {"method": "r²SCAN", "program": "our DFT code", "energy_above_hull_meV_per_atom": 0, "magnetic_order": "none"}, "notes_on_the_results": {"notes": ["Within 1.5 eV of the Fermi level the density of states, per eV and atom and averaged over about 0.1 eV, is highest (1.17) at +1.35 eV. Within 1.5 eV of the Fermi level it is lowest (0.18) at −1.05 eV."]}, "run_times": {"this_property": ["Our DFT code, r²SCAN single point with density of states (8 atoms, 968 k-points, 6,000-point k-mesh for the density of states): 2.0 min on 16 vCPUs (Intel Xeon)."]}}